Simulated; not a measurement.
{"material": "Al on 4H-SiC(000-1)", "family": "contacts to silicon carbide", "design": {"semiconductor": "4H-SiC", "face": "(000-1)", "contact": "Al"}, "name": "Al on 4H-SiC(000-1)", "semiconductor": "4H-SiC", "semiconductor_face": "(000-1)", "contact": "Al", "contact_structure": "fcc", "contact_space_group": "Fm-3m", "spin": "none, so any magnetic order is left out", "terminating_element": null, "segregated_element": null, "method": "Periodic cells of alternating semiconductor and contact, each with two interfaces and its own orientation of the contact, which takes the strain. The learned potential PET-MAD chose each cell's endings and arrangement. Our DFT code then relaxed all but the semiconductor's middle in r²SCAN (PAW, 480 eV). A barrier joins r²SCAN's Fermi level to the bulk's HSE06 band edges through the electrostatic potential in that middle, with spin–orbit coupling in the valence edge. It is the named face's, and the interface energy is the mean of that face's and the opposite one's. The interface energy is against the bulk semiconductor and the strained contact, whose strain energy is the learned potential's, at the chemical potentials given, which are in the middle of any range that is left free, and against the pure element for any added atoms. That with no reservoir has each cell at the potentials that favour it least, of those that the two crystals allow. A relaxation has settled once its forces are under 0.12 eV/Å and the next step promises under 0.03 eV, or once they are under 0.35 eV/Å and two steps have gained under 0.03 eV.", "check_against_measurements": {"summary": "This method failed its comparison with measurements on such contacts. Against 8 published barriers of cleanly laid or reacted contacts on bare 6H-SiC, it was 0.39 eV off (root mean square), and 0.18 eV too high on average. Seven more, on oxygen-covered 3C-SiC, were 0.71 eV too low. Over all 15, the difference between two contacts was 0.51 eV off, which is worse than the 0.41 eV of predicting none, and had the right sign in only 12 of 23 pairs that differ by 0.2 eV or more. Most compounds, and interface energies, are unchecked. The calculated gaps are 0.11 to 0.14 eV under the measured ones in Hara's thesis (Kyoto University). So these values are this method's, and aren't known to be a real contact's.", "properties": {}}, "notes": ["on this polar face the barrier is rough, as the potential's slope in the semiconductor's middle is followed in a straight line to the face", "every interface is clean and at 0 K; the search lets the outer 3 to 4 Å of each crystal mix, which for a reactive metal can take up most or all of the contact, as that may be only 11 Å thick", "the search is short and can miss the lowest arrangement, and the barriers have no image lowering or band bending", "the k-mesh is shifted to leave out the zone's centre, so states at a band's very edge aren't sampled; a negative barrier means that the Fermi level lies in the band, and its size is rough", "VASP supplied the band edges' small steps from the k-mesh to the true extrema, and the spin–orbit shift", "the search could add or remove outer atoms, so the element that meets the contact needn't be the one that usually ends this face"], "electron_barrier_eV": 2.11, "hole_barrier_eV": 1.03, "hse06_band_gap_eV": 3.14, "interface_energy_J_per_m2": 1.51, "interface_energy_with_no_reservoir_J_per_m2": 1.55, "values_are": "means over the cells", "cells_without_a_result": 0, "barrier_standard_error_eV": 0.14, "barrier_standard_error_is": "from the 0.27 eV by which such a contact's cells usually scatter", "chemical_potentials_against_the_elements_eV": {"Si": -0.36, "C": -0.36, "Al": 0.0}, "cells": [{"contact_face": "(311)", "contact_strains_percent": [1.8, -2.6], "area_angstrom2": 65.5, "formula": "C72Al51Si72", "electron_barrier_eV": 2.21, "hole_barrier_eV": 0.93, "interface_energy_J_per_m2": 1.62, "rough_electron_barrier_at_the_opposite_face_eV": 1.49, "k_mesh": [4, 4, 1], "largest_force_eV_per_angstrom": 0.088, "relaxation_settled": true, "thickest_mixed_layer_angstrom": 0.0, "contact_atoms": 51, "contact_atoms_over_3.6_angstrom_from_the_semiconductors": 35, "structure_from_the_learned_potential": {"lattice_angstrom": [[-3.076, 5.327, 0.0], [-7.689, -7.991, 0.0], [1.848, -0.059, 36.357]], "species": ["Al", "Al", "Al", "Al", "Al", "Al", "Al", "Al", "Al", "Al", "Al", "Al", "Al", "Si", "Si", "Si", "Si", "Si", "Si", "Si", "Si", "C", "C", "C", "C", "C", "C", "C", "C", "Si", "Si", "Si", "Si", "Si", "Si", "Si", "Si", "C", "C", "C", "C", "C", "C", "C", "C", "Si", "Si", "Si", "Si", "Si", "Si", "Si", "Si", "C", "C", "C", "C", "C", "C", "C", "C", "Si", "Si", "Si", "Si", "Si", "Si", "Si", "Si", "C", "C", "C", "C", "C", "C", "C", "C", "Si", "Si", "Si", "Si", "Si", "Si", "Si", "Si", "C", "C", "C", "C", "C", "C", "C", "C", "Si", "Si", "Si", "Si", "Si", "Si", "Si", "Si", "C", "C", "C", "C", "C", "C", "C", "C", "Si", "Si", "Si", "Si", "Si", "Si", "Si", "Si", "C", "C", "C", "C", "C", "C", "C", "C", "Si", "Si", "Si", "Si", "Si", "Si", "Si", "Si", "C", "C", "C", "C", "C", "C", "C", "C", "Si", "Si", "Si", "Si", "Si", "Si", "Si", "Si", "C", "C", "C", "C", "C", "C", "C", "C", "Al", "Al", "Al", "Al", "Al", "Al", "Al", "Al", "Al", "Al", "Al", "Al", "Al", "Al", "Al", "Al", "Al", "Al", "Al", "Al", "Al", "Al", "Al", "Al", "Al", "Al", "Al", "Al", "Al", "Al", "Al", "Al", "Al", "Al", "Al", "Al", "Al", "Al"], "cartesian_positions_angstrom": [[-8.787, -1.391, -14.894], [-9.719, -3.999, -14.911], [-4.753, -4.09, -14.879], [-3.004, 1.4, -14.859], [-3.837, -1.325, -14.841], [-6.142, -0.117, -13.13], [-4.859, 2.591, -13.132], [-7.6, -7.817, -12.959], [-7.661, -2.823, -12.989], [-6.276, -5.172, -12.865], [-9.044, -5.503, -12.909], [-4.882, -2.568, -12.793], [-2.676, -0.128, -12.798], [-6.156, -0.002, -10.45], [-4.623, 2.666, -10.459], [-10.754, -2.652, -10.405], [-7.699, -2.66, -10.412], [-6.145, -5.321, -10.372], [-1.539, 2.663, -10.398], [-4.612, -2.662, -10.349], [-3.067, 0.001, -10.365], [-4.619, 0.892, -9.799], [-3.085, 3.552, -9.796], [-4.6, -4.442, -9.758], [-6.163, -1.766, -9.77], [-3.067, -1.78, -9.758], [-9.222, -1.771, -9.756], [-7.694, -4.433, -9.76], [-1.527, 0.891, -9.75], [-4.617, 0.891, -7.89], [-3.08, 3.554, -7.889], [-6.156, -1.77, -7.874], [-4.608, -4.441, -7.866], [-3.07, -1.776, -7.867], [-9.227, -1.773, -7.867], [-7.69, -4.435, -7.869], [-1.532, 0.891, -7.864], [-4.613, -0.884, -7.26], [-3.08, 1.779, -7.262], [-6.149, -3.548, -7.254], [-9.232, -3.551, -7.254], [-6.147, 1.776, -7.25], [-7.69, -0.886, -7.245], [-1.534, -0.887, -7.25], [-7.688, -6.211, -7.245], [-7.688, -6.212, -5.351], [-6.15, -3.549, -5.355], [-4.613, -0.885, -5.358], [-9.23, -3.552, -5.355], [-7.689, -0.887, -5.351], [-6.15, 1.776, -5.353], [-1.536, -0.887, -5.354], [-3.077, 1.778, -5.359], [-9.227, -1.776, -4.721], [-4.613, -4.438, -4.722], [-3.076, -1.774, -4.724], [-7.689, -4.436, -4.722], [-6.15, -1.774, -4.723], [-4.613, 0.889, -4.723], [-3.076, 3.551, -4.722], [-1.539, 0.89, -4.724], [-9.227, -1.776, -2.832], [-4.614, -4.44, -2.832], [-3.076, -1.776, -2.832], [-7.69, -4.44, -2.832], [-6.152, -1.776, -2.832], [-4.614, 0.888, -2.832], [-3.076, 3.552, -2.832], [-1.538, 0.888, -2.832], [-7.69, -2.664, -2.209], [-6.152, 0.0, -2.209], [-4.614, 2.664, -2.209], [-6.152, -5.327, -2.209], [-4.614, -2.664, -2.209], [-3.076, 0.0, -2.209], [-1.538, 2.664, -2.209], [0.0, 0.0, -2.209], [-7.69, -2.664, -0.315], [-6.152, 0.0, -0.315], [-4.614, 2.664, -0.315], [-6.152, -5.327, -0.315], [-4.614, -2.664, -0.315], [-3.076, 0.0, -0.315], [-1.538, 2.664, -0.315], [0.0, 0.0, -0.315], [-9.227, -1.776, 0.315], [-4.614, -4.44, 0.315], [-3.076, -1.776, 0.315], [-7.69, -4.44, 0.315], [-6.152, -1.776, 0.315], [-4.614, 0.888, 0.315], [-3.076, 3.552, 0.315], [-1.538, 0.888, 0.315], [-9.227, -1.776, 2.203], [-4.614, -4.44, 2.203], [-3.076, -1.776, 2.203], [-7.69, -4.44, 2.203], [-6.152, -1.776, 2.203], [-4.614, 0.888, 2.203], [-3.076, 3.552, 2.203], [-1.538, 0.888, 2.203], [-7.69, -6.215, 2.826], [-6.152, -3.552, 2.826], [-4.614, -0.888, 2.826], [-9.227, -3.552, 2.826], [-7.69, -0.888, 2.826], [-6.152, 1.776, 2.826], [-1.538, -0.888, 2.826], [-3.076, 1.776, 2.826], [-7.69, -6.216, 4.724], [-6.152, -3.551, 4.727], [-4.614, -0.888, 4.728], [-9.227, -3.552, 4.726], [-7.688, -0.888, 4.729], [-6.152, 1.775, 4.728], [-1.538, -0.889, 4.725], [-3.077, 1.774, 4.726], [-9.228, -1.775, 5.351], [-4.615, -4.438, 5.356], [-3.078, -1.778, 5.353], [-7.689, -4.441, 5.351], [-6.149, -1.776, 5.359], [-4.614, 0.887, 5.357], [-3.077, 3.55, 5.352], [-1.539, 0.886, 5.349], [-1.537, 0.881, 7.244], [-9.229, -1.775, 7.248], [-7.688, -4.444, 7.247], [-3.078, 3.549, 7.249], [-3.079, -1.782, 7.252], [-4.615, -4.438, 7.256], [-4.615, 0.886, 7.259], [-6.149, -1.777, 7.262], [-9.227, -5.334, 7.853], [-7.693, -2.668, 7.853], [-10.765, -2.667, 7.858], [-3.072, -0.009, 7.865], [-6.149, -5.328, 7.872], [-4.619, 2.664, 7.869], [-6.157, 0.002, 7.871], [-4.61, -2.667, 7.893], [-7.698, -2.667, 9.754], [-9.222, -5.336, 9.76], [-3.077, 5.322, 9.773], [-3.062, -0.013, 9.776], [-4.62, 2.666, 9.784], [-6.159, 0.007, 9.783], [-6.151, -5.329, 9.795], [-4.607, -2.668, 9.827], [-4.611, 0.884, 10.339], [-7.687, -4.439, 10.36], [-6.157, -1.774, 10.349], [-3.077, 3.545, 10.349], [-1.525, 0.883, 10.374], [-9.238, -1.782, 10.365], [-4.617, -4.441, 10.429], [-3.07, -1.781, 10.436], [-4.321, 0.839, 12.277], [-6.468, -1.676, 12.288], [-7.855, -4.269, 12.351], [-2.894, 3.401, 12.327], [-1.59, 1.022, 12.398], [-9.187, -1.911, 12.377], [-4.68, -4.623, 12.471], [-3.018, -1.586, 12.486], [-5.322, -0.416, 14.317], [-0.367, -0.326, 14.328], [-7.096, -5.752, 14.348], [-6.116, -3.165, 14.337], [-4.476, 2.387, 14.333], [-3.73, -2.313, 15.475], [-2.833, 0.357, 15.428], [-7.691, 0.298, 15.504], [-1.904, 2.991, 15.425], [-8.614, -2.366, 15.453], [-4.324, 3.756, 16.725], [-8.005, -6.923, 16.709], [-5.242, 1.059, 16.72], [-7.066, -4.288, 16.719], [-6.139, -1.64, 16.724], [-9.5, -3.54, 17.907], [-8.574, -0.905, 17.931], [-2.738, 1.792, 17.907], [-4.569, -3.569, 17.949], [-3.651, -0.887, 17.939], [-7.004, -2.864, 19.108], [-6.06, -0.217, 19.11], [-7.94, -5.512, 19.103], [-5.138, 2.481, 19.132], [-1.164, -0.157, 19.13], [-4.493, -2.131, 20.455], [-3.6, 0.535, 20.415], [-5.408, -4.772, 20.399], [-2.68, 3.229, 20.376], [-9.443, -2.097, 20.414]]}, "structure_relaxed_in_r2scan": {"lattice_angstrom": [[-3.076, 5.327, 0.0], [-7.689, -7.991, 0.0], [1.433, 0.072, 36.476]], "species": ["Al", "Al", "Al", "Al", "Al", "Al", "Al", "Al", "Al", "Al", "Al", "Al", "Al", "Si", "Si", "Si", "Si", "Si", "Si", "Si", "Si", "C", "C", "C", "C", "C", "C", "C", "C", "Si", "Si", "Si", "Si", "Si", "Si", "Si", "Si", "C", "C", "C", "C", "C", "C", "C", "C", "Si", "Si", "Si", "Si", "Si", "Si", "Si", "Si", "C", "C", "C", "C", "C", "C", "C", "C", "Si", "Si", "Si", "Si", "Si", "Si", "Si", "Si", "C", "C", "C", "C", "C", "C", "C", "C", "Si", "Si", "Si", "Si", "Si", "Si", "Si", "Si", "C", "C", "C", "C", "C", "C", "C", "C", "Si", "Si", "Si", "Si", "Si", "Si", "Si", "Si", "C", "C", "C", "C", "C", "C", "C", "C", "Si", "Si", "Si", "Si", "Si", "Si", "Si", "Si", "C", "C", "C", "C", "C", "C", "C", "C", "Si", "Si", "Si", "Si", "Si", "Si", "Si", "Si", "C", "C", "C", "C", "C", "C", "C", "C", "Si", "Si", "Si", "Si", "Si", "Si", "Si", "Si", "C", "C", "C", "C", "C", "C", "C", "C", "Al", "Al", "Al", "Al", "Al", "Al", "Al", "Al", "Al", "Al", "Al", "Al", "Al", "Al", "Al", "Al", "Al", "Al", "Al", "Al", "Al", "Al", "Al", "Al", "Al", "Al", "Al", "Al", "Al", "Al", "Al", "Al", "Al", "Al", "Al", "Al", "Al", "Al"], "cartesian_positions_angstrom": [[-8.492, -1.41, -14.938], [-9.4, -4.022, -14.929], [-4.483, -4.145, -14.884], [-2.544, 1.291, -14.849], [-3.449, -1.502, -14.884], [-6.194, -0.126, -12.98], [-4.8, 2.432, -13.07], [-7.566, -7.792, -13.027], [-7.645, -2.833, -12.907], [-6.192, -5.223, -12.894], [-9.02, -5.43, -12.824], [-4.836, -2.557, -12.836], [-3.393, 0.004, -12.782], [-6.18, 0.003, -10.409], [-4.64, 2.668, -10.454], [-10.777, -2.656, -10.438], [-7.711, -2.665, -10.392], [-6.159, -5.316, -10.39], [-1.55, 2.665, -10.377], [-4.63, -2.658, -10.369], [-3.093, 0.003, -10.358], [-4.642, 0.898, -9.774], [-3.101, 3.558, -9.803], [-4.627, -4.433, -9.753], [-6.175, -1.77, -9.758], [-3.087, -1.776, -9.763], [-9.248, -1.771, -9.775], [-7.703, -4.438, -9.75], [-1.546, 0.885, -9.766], [-4.634, 0.895, -7.878], [-3.094, 3.555, -7.892], [-6.168, -1.771, -7.868], [-4.626, -4.437, -7.864], [-3.086, -1.777, -7.87], [-9.244, -1.774, -7.877], [-7.7, -4.437, -7.865], [-1.546, 0.888, -7.872], [-4.627, -0.884, -7.256], [-3.09, 1.778, -7.264], [-6.165, -3.548, -7.246], [-9.246, -3.551, -7.258], [-6.166, 1.778, -7.245], [-7.707, -0.887, -7.248], [-1.55, -0.888, -7.254], [-7.703, -6.214, -7.248], [-7.697, -6.215, -5.352], [-6.16, -3.55, -5.35], [-4.621, -0.886, -5.355], [-9.238, -3.551, -5.356], [-7.7, -0.888, -5.351], [-6.159, 1.777, -5.35], [-1.544, -0.888, -5.355], [-3.084, 1.778, -5.359], [-9.235, -1.776, -4.724], [-4.62, -4.438, -4.723], [-3.082, -1.773, -4.725], [-7.697, -4.437, -4.725], [-6.158, -1.773, -4.724], [-4.619, 0.889, -4.726], [-3.082, 3.552, -4.726], [-1.545, 0.889, -4.726], [-9.227, -1.776, -2.832], [-4.614, -4.44, -2.832], [-3.076, -1.776, -2.832], [-7.69, -4.44, -2.832], [-6.152, -1.776, -2.832], [-4.614, 0.888, -2.832], [-3.076, 3.552, -2.832], [-1.538, 0.888, -2.832], [-7.69, -2.664, -2.209], [-6.152, 0.0, -2.209], [-4.614, 2.664, -2.209], [-6.152, -5.327, -2.209], [-4.614, -2.664, -2.209], [-3.076, 0.0, -2.209], [-1.538, 2.664, -2.209], [0.0, 0.0, -2.209], [-7.69, -2.664, -0.315], [-6.152, 0.0, -0.315], [-4.614, 2.664, -0.315], [-6.152, -5.327, -0.315], [-4.614, -2.664, -0.315], [-3.076, 0.0, -0.315], [-1.538, 2.664, -0.315], [0.0, 0.0, -0.315], [-9.227, -1.776, 0.315], [-4.614, -4.44, 0.315], [-3.076, -1.776, 0.315], [-7.69, -4.44, 0.315], [-6.152, -1.776, 0.315], [-4.614, 0.888, 0.315], [-3.076, 3.552, 0.315], [-1.538, 0.888, 0.315], [-9.227, -1.776, 2.203], [-4.614, -4.44, 2.203], [-3.076, -1.776, 2.203], [-7.69, -4.44, 2.203], [-6.152, -1.776, 2.203], [-4.614, 0.888, 2.203], [-3.076, 3.552, 2.203], [-1.538, 0.888, 2.203], [-7.69, -6.215, 2.826], [-6.152, -3.552, 2.826], [-4.614, -0.888, 2.826], [-9.227, -3.552, 2.826], [-7.69, -0.888, 2.826], [-6.152, 1.776, 2.826], [-1.538, -0.888, 2.826], [-3.076, 1.776, 2.826], [-7.685, -6.216, 4.721], [-6.146, -3.551, 4.724], [-4.609, -0.888, 4.725], [-9.223, -3.552, 4.723], [-7.683, -0.888, 4.727], [-6.147, 1.774, 4.726], [-1.535, -0.89, 4.723], [-3.072, 1.774, 4.723], [-9.222, -1.774, 5.349], [-4.608, -4.438, 5.356], [-3.072, -1.778, 5.354], [-7.682, -4.441, 5.348], [-6.142, -1.776, 5.359], [-4.608, 0.887, 5.357], [-3.072, 3.551, 5.349], [-1.533, 0.886, 5.347], [-1.528, 0.883, 7.236], [-9.22, -1.774, 7.24], [-7.677, -4.442, 7.238], [-3.07, 3.551, 7.241], [-3.069, -1.782, 7.248], [-4.604, -4.436, 7.252], [-4.606, 0.887, 7.253], [-6.136, -1.776, 7.257], [-9.216, -5.33, 7.846], [-7.681, -2.664, 7.847], [-10.755, -2.664, 7.853], [-3.061, -0.007, 7.864], [-6.137, -5.326, 7.87], [-4.607, 2.666, 7.867], [-6.147, 0.004, 7.871], [-4.596, -2.667, 7.897], [-7.688, -2.668, 9.736], [-9.212, -5.332, 9.74], [-3.069, 5.325, 9.757], [-3.051, -0.012, 9.765], [-4.611, 2.666, 9.775], [-6.15, 0.004, 9.774], [-6.142, -5.333, 9.781], [-4.592, -2.672, 9.826], [-4.602, 0.882, 10.334], [-7.679, -4.438, 10.35], [-6.148, -1.78, 10.339], [-3.068, 3.546, 10.338], [-1.516, 0.891, 10.367], [-9.23, -1.788, 10.357], [-4.61, -4.451, 10.441], [-3.056, -1.779, 10.447], [-4.328, 0.844, 12.249], [-6.402, -1.69, 12.252], [-7.826, -4.293, 12.316], [-2.913, 3.435, 12.292], [-1.573, 1.019, 12.369], [-9.188, -1.9, 12.348], [-4.752, -4.688, 12.458], [-2.98, -1.548, 12.482], [-5.323, -0.42, 14.266], [-0.388, -0.336, 14.311], [-7.12, -5.765, 14.325], [-6.141, -3.174, 14.3], [-4.452, 2.384, 14.291], [-3.715, -2.302, 15.427], [-2.812, 0.35, 15.442], [-7.707, 0.304, 15.474], [-1.919, 2.983, 15.454], [-8.668, -2.374, 15.471], [-4.338, 3.755, 16.765], [-8.024, -6.915, 16.75], [-5.266, 1.072, 16.724], [-7.087, -4.276, 16.728], [-6.169, -1.632, 16.727], [-9.552, -3.543, 17.943], [-8.617, -0.885, 17.924], [-2.767, 1.776, 17.957], [-4.607, -3.544, 17.934], [-3.699, -0.878, 17.937], [-7.076, -2.815, 19.125], [-6.131, -0.173, 19.13], [-7.994, -5.465, 19.136], [-5.206, 2.496, 19.147], [-1.205, -0.148, 19.176], [-4.571, -2.079, 20.462], [-3.677, 0.56, 20.498], [-5.481, -4.716, 20.371], [-2.745, 3.217, 20.468], [-9.513, -2.072, 20.426]]}}, {"contact_face": "(100)", "contact_strains_percent": [-4.7, -5.7], "area_angstrom2": 57.4, "formula": "C63Al54Si63", "electron_barrier_eV": 1.97, "hole_barrier_eV": 1.16, "interface_energy_J_per_m2": 1.3, "rough_electron_barrier_at_the_opposite_face_eV": 1.28, "k_mesh": [6, 4, 1], "largest_force_eV_per_angstrom": 0.055, "relaxation_settled": true, "thickest_mixed_layer_angstrom": 0.0, "contact_atoms": 54, "contact_atoms_over_3.6_angstrom_from_the_semiconductors": 40, "structure_from_the_learned_potential": {"lattice_angstrom": [[4.614, 2.664, 0.0], [-7.689, 7.991, 0.0], [1.126, -3.814, 37.902]], "species": ["Al", "Al", "Al", "Al", "Al", "Al", "Al", "Al", "Al", "Al", "Al", "Al", "Al", "Al", "Al", "Si", "Si", "Si", "Si", "Si", "Si", "Si", "C", "C", "C", "C", "C", "C", "C", "Si", "Si", "Si", "Si", "Si", "Si", "Si", "C", "C", "C", "C", "C", "C", "C", "Si", "Si", "Si", "Si", "Si", "Si", "Si", "C", "C", "C", "C", "C", "C", "C", "Si", "Si", "Si", "Si", "Si", "Si", "Si", "C", "C", "C", "C", "C", "C", "C", "Si", "Si", "Si", "Si", "Si", "Si", "Si", "C", "C", "C", "C", "C", "C", "C", "Si", "Si", "Si", "Si", "Si", "Si", "Si", "C", "C", "C", "C", "C", "C", "C", "Si", "Si", "Si", "Si", "Si", "Si", "Si", "C", "C", "C", "C", "C", "C", "C", "Si", "Si", "Si", "Si", "Si", "Si", "Si", "C", "C", "C", "C", "C", "C", "C", "Si", "Si", "Si", "Si", "Si", "Si", "Si", "C", "C", "C", "C", "C", "C", "C", "Al", "Al", "Al", "Al", "Al", "Al", "Al", "Al", "Al", "Al", "Al", "Al", "Al", "Al", "Al", "Al", "Al", "Al", "Al", "Al", "Al", "Al", "Al", "Al", "Al", "Al", "Al", "Al", "Al", "Al", "Al", "Al", "Al", "Al", "Al", "Al", "Al", "Al", "Al"], "cartesian_positions_angstrom": [[-5.08, 6.19, -15.034], [-6.422, 8.514, -15.031], [-1.412, 5.222, -15.014], [2.262, 4.184, -15.018], [-2.794, 7.53, -15.008], [-4.118, 9.825, -15.006], [-3.698, 3.86, -15.005], [-0.061, 2.886, -15.0], [-4.664, 7.968, -12.991], [-3.127, 5.482, -12.935], [1.647, 2.558, -12.94], [-1.689, 2.97, -12.879], [0.184, 5.06, -12.885], [-0.244, 0.515, -12.862], [-1.227, 7.537, -12.87], [-4.617, 7.992, -10.424], [-0.002, 0.019, -10.409], [-1.525, 7.984, -10.409], [-3.074, 5.334, -10.394], [1.543, 2.666, -10.395], [-1.541, 2.676, -10.379], [0.006, 5.322, -10.38], [-3.072, 8.883, -9.807], [-6.147, 8.88, -9.775], [-4.612, 6.223, -9.775], [3.071, 3.562, -9.762], [-1.533, 6.21, -9.762], [-3.079, 3.561, -9.757], [0.006, 3.547, -9.758], [-3.074, 8.882, -7.892], [-6.148, 8.881, -7.877], [-4.613, 6.219, -7.876], [-1.535, 6.216, -7.867], [3.075, 3.556, -7.867], [0.002, 3.551, -7.862], [-3.076, 3.556, -7.862], [-6.153, 7.104, -7.261], [-4.61, 9.767, -7.26], [-3.075, 7.108, -7.26], [0.003, 1.775, -7.251], [-0.0, 7.109, -7.25], [1.537, 4.442, -7.248], [-1.537, 4.441, -7.247], [0.001, 1.777, -5.353], [-6.154, 7.104, -5.359], [-4.613, 9.767, -5.357], [-0.001, 7.107, -5.352], [-3.077, 7.107, -5.358], [1.539, 4.442, -5.351], [-1.537, 4.442, -5.35], [1.538, 0.888, -4.725], [-4.615, 6.219, -4.725], [-3.077, 8.881, -4.724], [-3.076, 3.554, -4.721], [-1.54, 6.218, -4.723], [3.076, 3.552, -4.723], [0.001, 3.553, -4.721], [1.538, 0.888, -2.832], [-4.614, 6.215, -2.832], [-3.076, 8.879, -2.832], [-3.076, 3.552, -2.832], [-1.538, 6.215, -2.832], [3.076, 3.552, -2.832], [0.0, 3.552, -2.832], [-4.614, 7.991, -2.209], [-3.076, 5.327, -2.209], [-1.538, 7.991, -2.209], [-1.538, 2.664, -2.209], [0.0, 5.327, -2.209], [0.0, 0.0, -2.209], [1.538, 2.664, -2.209], [-4.614, 7.991, -0.315], [-3.076, 5.327, -0.315], [-1.538, 7.991, -0.315], [-1.538, 2.664, -0.315], [0.0, 5.327, -0.315], [0.0, 0.0, -0.315], [1.538, 2.664, -0.315], [1.538, 0.888, 0.315], [-4.614, 6.215, 0.315], [-3.076, 8.879, 0.315], [-3.076, 3.552, 0.315], [-1.538, 6.215, 0.315], [3.076, 3.552, 0.315], [0.0, 3.552, 0.315], [1.538, 0.888, 2.203], [-4.614, 6.215, 2.203], [-3.076, 8.879, 2.203], [-3.076, 3.552, 2.203], [-1.538, 6.215, 2.203], [3.076, 3.552, 2.203], [0.0, 3.552, 2.203], [0.0, 1.776, 2.826], [-6.152, 7.103, 2.826], [-4.614, 9.767, 2.826], [0.0, 7.103, 2.826], [-3.076, 7.103, 2.826], [1.538, 4.44, 2.826], [-1.538, 4.44, 2.826], [-0.001, 1.773, 4.726], [-6.154, 7.103, 4.726], [-4.615, 9.765, 4.729], [0.0, 7.104, 4.722], [-3.077, 7.104, 4.725], [1.539, 4.438, 4.725], [-1.537, 4.438, 4.722], [1.535, 0.886, 5.359], [-4.615, 6.216, 5.35], [-3.078, 8.879, 5.36], [-3.076, 3.551, 5.348], [-1.538, 6.214, 5.348], [3.076, 3.548, 5.359], [0.001, 3.549, 5.351], [-3.076, 3.551, 7.24], [-1.536, 6.212, 7.24], [0.002, 3.546, 7.244], [-4.616, 6.217, 7.244], [1.533, 0.883, 7.259], [-3.078, 8.88, 7.259], [3.078, 3.546, 7.259], [0.003, 5.321, 7.854], [-3.078, 5.329, 7.855], [-1.535, 7.986, 7.861], [-1.539, 2.665, 7.861], [-4.617, 7.989, 7.875], [1.537, 2.657, 7.875], [-0.001, -0.003, 7.898], [0.007, 5.317, 9.76], [-3.079, 5.333, 9.76], [-1.528, 7.979, 9.765], [-1.54, 2.673, 9.765], [-4.617, 7.99, 9.787], [1.538, 2.656, 9.786], [-3.08, 10.649, 9.827], [-3.082, 3.559, 10.355], [-1.532, 6.2, 10.356], [-4.615, 6.212, 10.377], [-0.0, 3.547, 10.377], [-3.069, 8.86, 10.383], [3.065, 3.561, 10.384], [-6.151, 8.876, 10.415], [-2.874, 8.463, 12.324], [2.823, 3.928, 12.324], [-3.243, 3.8, 12.334], [-1.4, 5.939, 12.335], [-4.712, 6.338, 12.383], [0.07, 3.395, 12.382], [-6.124, 8.885, 12.429], [0.671, 5.026, 14.452], [-1.632, 3.702, 14.446], [-2.997, 6.044, 14.45], [-0.678, 7.378, 14.452], [-0.271, 1.368, 14.461], [-6.635, 7.059, 14.466], [2.022, 2.689, 14.486], [-4.345, 8.38, 14.487], [-1.144, 5.512, 16.529], [-2.492, 7.854, 16.532], [3.848, 2.215, 16.554], [2.488, 4.56, 16.542], [-3.48, 4.233, 16.538], [-4.821, 6.556, 16.568], [1.538, 0.879, 16.598], [0.2, 3.189, 16.555], [-0.682, 7.367, 18.658], [-6.634, 7.035, 18.678], [-0.291, 1.381, 18.676], [-1.635, 3.711, 18.661], [-2.981, 6.044, 18.662], [-4.322, 8.375, 18.676], [2.018, 2.715, 18.677], [0.667, 5.037, 18.658], [-4.791, 6.517, 20.775], [1.566, 0.852, 20.794], [0.207, 3.19, 20.798], [-1.163, 5.533, 20.805], [-2.508, 7.892, 20.802], [3.835, 2.25, 20.802], [2.487, 4.57, 20.78], [-3.47, 4.206, 20.727]]}, "structure_relaxed_in_r2scan": {"lattice_angstrom": [[4.614, 2.664, 0.0], [-7.689, 7.991, 0.0], [1.142, -3.833, 37.772]], "species": ["Al", "Al", "Al", "Al", "Al", "Al", "Al", "Al", "Al", "Al", "Al", "Al", "Al", "Al", "Al", "Si", "Si", "Si", "Si", "Si", "Si", "Si", "C", "C", "C", "C", "C", "C", "C", "Si", "Si", "Si", "Si", "Si", "Si", "Si", "C", "C", "C", "C", "C", "C", "C", "Si", "Si", "Si", "Si", "Si", "Si", "Si", "C", "C", "C", "C", "C", "C", "C", "Si", "Si", "Si", "Si", "Si", "Si", "Si", "C", "C", "C", "C", "C", "C", "C", "Si", "Si", "Si", "Si", "Si", "Si", "Si", "C", "C", "C", "C", "C", "C", "C", "Si", "Si", "Si", "Si", "Si", "Si", "Si", "C", "C", "C", "C", "C", "C", "C", "Si", "Si", "Si", "Si", "Si", "Si", "Si", "C", "C", "C", "C", "C", "C", "C", "Si", "Si", "Si", "Si", "Si", "Si", "Si", "C", "C", "C", "C", "C", "C", "C", "Si", "Si", "Si", "Si", "Si", "Si", "Si", "C", "C", "C", "C", "C", "C", "C", "Al", "Al", "Al", "Al", "Al", "Al", "Al", "Al", "Al", "Al", "Al", "Al", "Al", "Al", "Al", "Al", "Al", "Al", "Al", "Al", "Al", "Al", "Al", "Al", "Al", "Al", "Al", "Al", "Al", "Al", "Al", "Al", "Al", "Al", "Al", "Al", "Al", "Al", "Al"], "cartesian_positions_angstrom": [[-5.09, 6.208, -14.999], [-6.417, 8.51, -14.996], [-1.436, 5.204, -14.978], [2.217, 4.185, -14.98], [-2.79, 7.545, -14.994], [-4.114, 9.836, -14.991], [-3.739, 3.869, -14.966], [-0.082, 2.86, -14.964], [-4.638, 7.985, -12.971], [-3.133, 5.503, -12.921], [1.654, 2.54, -12.927], [-1.71, 2.992, -12.876], [0.187, 5.034, -12.881], [-0.24, 0.496, -12.862], [-1.244, 7.558, -12.871], [-4.617, 7.987, -10.428], [0.001, 0.016, -10.41], [-1.523, 7.98, -10.412], [-3.071, 5.33, -10.392], [1.544, 2.661, -10.393], [-1.538, 2.67, -10.382], [0.009, 5.319, -10.385], [-3.071, 8.88, -9.81], [-6.145, 8.877, -9.771], [-4.61, 6.218, -9.773], [3.074, 3.558, -9.76], [-1.53, 6.208, -9.761], [-3.077, 3.558, -9.756], [0.006, 3.544, -9.756], [-3.074, 8.88, -7.894], [-6.148, 8.878, -7.878], [-4.612, 6.217, -7.879], [-1.534, 6.213, -7.87], [3.076, 3.554, -7.869], [0.004, 3.55, -7.864], [-3.075, 3.554, -7.864], [-6.152, 7.102, -7.26], [-4.61, 9.766, -7.259], [-3.074, 7.106, -7.26], [0.004, 1.774, -7.25], [0.001, 7.106, -7.25], [1.539, 4.441, -7.246], [-1.535, 4.439, -7.246], [0.002, 1.775, -5.352], [-6.152, 7.103, -5.358], [-4.611, 9.766, -5.357], [0.0, 7.105, -5.352], [-3.075, 7.106, -5.357], [1.539, 4.44, -5.35], [-1.536, 4.44, -5.35], [1.54, 0.887, -4.727], [-4.613, 6.217, -4.727], [-3.075, 8.88, -4.726], [-3.075, 3.553, -4.723], [-1.538, 6.217, -4.725], [3.077, 3.551, -4.725], [0.001, 3.551, -4.723], [1.538, 0.888, -2.832], [-4.614, 6.215, -2.832], [-3.076, 8.879, -2.832], [-3.076, 3.552, -2.832], [-1.538, 6.215, -2.832], [3.076, 3.552, -2.832], [0.0, 3.552, -2.832], [-4.614, 7.991, -2.209], [-3.076, 5.327, -2.209], [-1.538, 7.991, -2.209], [-1.538, 2.664, -2.209], [0.0, 5.327, -2.209], [0.0, 0.0, -2.209], [1.538, 2.664, -2.209], [-4.614, 7.991, -0.315], [-3.076, 5.327, -0.315], [-1.538, 7.991, -0.315], [-1.538, 2.664, -0.315], [0.0, 5.327, -0.315], [0.0, 0.0, -0.315], [1.538, 2.664, -0.315], [1.538, 0.888, 0.315], [-4.614, 6.215, 0.315], [-3.076, 8.879, 0.315], [-3.076, 3.552, 0.315], [-1.538, 6.215, 0.315], [3.076, 3.552, 0.315], [0.0, 3.552, 0.315], [1.538, 0.888, 2.203], [-4.614, 6.215, 2.203], [-3.076, 8.879, 2.203], [-3.076, 3.552, 2.203], [-1.538, 6.215, 2.203], [3.076, 3.552, 2.203], [0.0, 3.552, 2.203], [0.0, 1.776, 2.826], [-6.152, 7.103, 2.826], [-4.614, 9.767, 2.826], [0.0, 7.103, 2.826], [-3.076, 7.103, 2.826], [1.538, 4.44, 2.826], [-1.538, 4.44, 2.826], [-0.001, 1.774, 4.727], [-6.154, 7.104, 4.727], [-4.615, 9.766, 4.729], [0.0, 7.104, 4.724], [-3.076, 7.105, 4.726], [1.539, 4.439, 4.726], [-1.537, 4.44, 4.724], [1.536, 0.888, 5.358], [-4.615, 6.217, 5.352], [-3.077, 8.88, 5.36], [-3.075, 3.553, 5.351], [-1.538, 6.216, 5.351], [3.075, 3.55, 5.36], [0.001, 3.55, 5.352], [-3.077, 3.553, 7.243], [-1.538, 6.215, 7.243], [0.002, 3.55, 7.245], [-4.615, 6.219, 7.245], [1.535, 0.887, 7.255], [-3.078, 8.883, 7.258], [3.077, 3.55, 7.258], [0.001, 5.324, 7.859], [-3.079, 5.331, 7.86], [-1.536, 7.99, 7.863], [-1.539, 2.668, 7.863], [-4.618, 7.993, 7.876], [1.537, 2.661, 7.876], [0.001, 0.002, 7.893], [0.003, 5.323, 9.76], [-3.08, 5.334, 9.761], [-1.532, 7.987, 9.762], [-1.541, 2.674, 9.763], [-4.619, 7.993, 9.783], [1.535, 2.661, 9.783], [-3.075, 10.657, 9.813], [-3.083, 3.56, 10.359], [-1.535, 6.208, 10.355], [-4.617, 6.218, 10.38], [-0.002, 3.551, 10.378], [-3.073, 8.869, 10.376], [3.068, 3.564, 10.377], [-6.149, 8.883, 10.421], [-2.903, 8.546, 12.31], [2.887, 3.848, 12.317], [-3.21, 3.762, 12.336], [-1.422, 5.998, 12.33], [-4.682, 6.303, 12.38], [0.051, 3.45, 12.376], [-6.14, 8.889, 12.424], [0.668, 5.031, 14.45], [-1.635, 3.7, 14.456], [-2.989, 6.034, 14.448], [-0.672, 7.374, 14.454], [-0.269, 1.364, 14.466], [-6.634, 7.057, 14.458], [2.022, 2.689, 14.467], [-4.345, 8.374, 14.463], [-1.144, 5.515, 16.532], [-2.494, 7.856, 16.512], [3.838, 2.217, 16.54], [2.482, 4.56, 16.531], [-3.481, 4.231, 16.54], [-4.82, 6.553, 16.549], [1.541, 0.87, 16.575], [0.205, 3.185, 16.544], [-0.676, 7.362, 18.637], [-6.63, 7.028, 18.65], [-0.29, 1.374, 18.648], [-1.635, 3.704, 18.633], [-2.986, 6.04, 18.631], [-4.327, 8.368, 18.648], [2.017, 2.707, 18.648], [0.673, 5.028, 18.638], [-4.8, 6.509, 20.719], [1.556, 0.847, 20.724], [0.206, 3.184, 20.733], [-1.149, 5.523, 20.729], [-2.509, 7.869, 20.746], [3.833, 2.223, 20.741], [2.482, 4.553, 20.723], [-3.467, 4.204, 20.682]]}}, {"contact_face": "(111)", "contact_strains_percent": [-3.9, -3.9], "area_angstrom2": 57.4, "formula": "C63Al50Si62", "electron_barrier_eV": 2.01, "hole_barrier_eV": 1.13, "interface_energy_J_per_m2": 1.47, "rough_electron_barrier_at_the_opposite_face_eV": 1.5, "k_mesh": [4, 4, 1], "largest_force_eV_per_angstrom": 0.087, "relaxation_settled": true, "thickest_mixed_layer_angstrom": 0.0, "contact_atoms": 50, "contact_atoms_over_3.6_angstrom_from_the_semiconductors": 34, "structure_from_the_learned_potential": {"lattice_angstrom": [[6.152, 5.327, 0.0], [-7.689, 2.664, 0.0], [-3.857, -1.616, 36.803]], "species": ["Al", "Al", "Al", "Al", "Al", "Al", "Al", "Al", "Al", "Al", "Al", "Al", "Al", "Al", "Al", "Al", "Al", "Al", "Si", "Si", "Si", "Si", "Si", "Si", "C", "C", "C", "C", "C", "C", "C", "Si", "Si", "Si", "Si", "Si", "Si", "Si", "C", "C", "C", "C", "C", "C", "C", "Si", "Si", "Si", "Si", "Si", "Si", "Si", "C", "C", "C", "C", "C", "C", "C", "Si", "Si", "Si", "Si", "Si", "Si", "Si", "C", "C", "C", "C", "C", "C", "C", "Si", "Si", "Si", "Si", "Si", "Si", "Si", "C", "C", "C", "C", "C", "C", "C", "Si", "Si", "Si", "Si", "Si", "Si", "Si", "C", "C", "C", "C", "C", "C", "C", "Si", "Si", "Si", "Si", "Si", "Si", "Si", "C", "C", "C", "C", "C", "C", "C", "Si", "Si", "Si", "Si", "Si", "Si", "Si", "C", "C", "C", "C", "C", "C", "C", "Si", "Si", "Si", "Si", "Si", "Si", "Si", "C", "C", "C", "C", "C", "C", "C", "Al", "Al", "Al", "Al", "Al", "Al", "Al", "Al", "Al", "Al", "Al", "Al", "Al", "Al", "Al", "Al", "Al", "Al", "Al", "Al", "Al", "Al", "Al", "Al", "Al", "Al", "Al", "Al", "Al", "Al", "Al", "Al"], "cartesian_positions_angstrom": [[3.858, 3.944, -15.252], [-0.239, 0.396, -15.228], [-2.814, 1.303, -15.233], [-0.744, 3.074, -15.21], [-1.25, 5.735, -15.222], [-3.318, 3.94, -15.205], [1.817, 2.178, -15.194], [-5.36, 2.166, -15.18], [1.323, 4.861, -15.162], [4.242, 5.442, -12.957], [-2.833, 5.401, -12.907], [-0.16, 4.699, -12.885], [-2.18, 2.758, -12.857], [-4.804, 3.481, -12.855], [0.328, 1.926, -12.82], [-0.868, 7.294, -12.826], [2.317, 3.63, -12.797], [3.078, 5.312, -10.466], [-0.017, 5.348, -10.4], [-4.613, 2.711, -10.395], [-1.513, 7.99, -10.37], [-3.079, 5.315, -10.361], [1.51, 2.666, -10.367], [-1.526, 2.658, -10.367], [1.484, 6.27, -9.837], [-1.47, 0.907, -9.781], [3.067, 3.478, -9.767], [-0.009, 3.577, -9.756], [-1.549, 6.211, -9.752], [-6.15, 3.565, -9.75], [-3.06, 3.546, -9.745], [1.534, 6.227, -7.922], [-1.531, 0.888, -7.893], [3.072, 3.546, -7.886], [-1.54, 6.218, -7.858], [-0.002, 3.559, -7.858], [-3.074, 3.552, -7.855], [-6.151, 3.559, -7.854], [1.539, 4.452, -7.267], [-3.077, 1.771, -7.266], [4.61, 4.442, -7.256], [0.003, 7.105, -7.253], [-0.002, 1.781, -7.243], [-1.539, 4.443, -7.24], [-4.613, 4.441, -7.237], [-0.0, 1.778, -5.35], [1.541, 4.446, -5.362], [-4.613, 4.442, -5.348], [4.613, 4.442, -5.357], [-3.076, 1.773, -5.362], [-1.537, 4.441, -5.347], [0.003, 7.104, -5.355], [-6.152, 3.552, -4.72], [3.076, 3.554, -4.723], [-3.075, 3.55, -4.722], [-1.538, 6.217, -4.722], [-1.538, 0.889, -4.723], [0.003, 3.555, -4.722], [1.539, 6.217, -4.723], [-6.152, 3.552, -2.832], [3.076, 3.552, -2.832], [-3.076, 3.552, -2.832], [-1.538, 6.215, -2.832], [-1.538, 0.888, -2.832], [0.0, 3.552, -2.832], [1.538, 6.215, -2.832], [-4.614, 2.664, -2.209], [-3.076, 5.327, -2.209], [-1.538, 2.664, -2.209], [0.0, 5.327, -2.209], [0.0, 0.0, -2.209], [1.538, 2.664, -2.209], [3.076, 5.327, -2.209], [-4.614, 2.664, -0.315], [-3.076, 5.327, -0.315], [-1.538, 2.664, -0.315], [0.0, 5.327, -0.315], [0.0, 0.0, -0.315], [1.538, 2.664, -0.315], [3.076, 5.327, -0.315], [-6.152, 3.552, 0.315], [3.076, 3.552, 0.315], [-3.076, 3.552, 0.315], [-1.538, 6.215, 0.315], [-1.538, 0.888, 0.315], [0.0, 3.552, 0.315], [1.538, 6.215, 0.315], [-6.152, 3.552, 2.203], [3.076, 3.552, 2.203], [-3.076, 3.552, 2.203], [-1.538, 6.215, 2.203], [-1.538, 0.888, 2.203], [0.0, 3.552, 2.203], [1.538, 6.215, 2.203], [0.0, 1.776, 2.826], [1.538, 4.44, 2.826], [-4.614, 4.44, 2.826], [4.614, 4.44, 2.826], [-3.076, 1.776, 2.826], [-1.538, 4.44, 2.826], [0.0, 7.103, 2.826], [0.0, 1.775, 4.725], [1.538, 4.439, 4.726], [-4.614, 4.439, 4.725], [4.613, 4.439, 4.726], [-3.076, 1.775, 4.726], [-1.539, 4.438, 4.726], [0.0, 7.102, 4.726], [-6.152, 3.55, 5.353], [3.075, 3.551, 5.354], [-3.077, 3.551, 5.354], [-1.538, 6.214, 5.353], [-1.538, 0.888, 5.354], [-0.001, 3.55, 5.353], [1.538, 6.214, 5.354], [-1.538, 6.212, 7.248], [-1.538, 0.887, 7.25], [1.539, 6.212, 7.25], [-0.002, 3.547, 7.25], [3.075, 3.55, 7.25], [-6.151, 3.547, 7.25], [-3.077, 3.548, 7.25], [1.537, 2.66, 7.865], [-3.077, 5.324, 7.863], [0.001, 5.323, 7.863], [-0.001, -0.002, 7.864], [3.078, 5.325, 7.87], [-4.614, 2.658, 7.87], [-1.54, 2.662, 7.871], [1.537, 2.66, 9.776], [0.001, 5.321, 9.772], [-3.08, 5.324, 9.772], [0.002, -0.001, 9.773], [3.083, 5.326, 9.784], [-4.617, 2.653, 9.784], [-1.544, 2.666, 9.786], [-1.538, 6.211, 10.36], [-6.151, 3.545, 10.376], [-0.004, 3.549, 10.376], [3.078, 3.551, 10.374], [1.54, 6.204, 10.38], [-3.085, 3.55, 10.381], [-1.532, 0.89, 10.382], [-1.523, 6.206, 12.347], [1.537, 5.974, 12.368], [-3.281, 3.673, 12.367], [-1.321, 0.999, 12.368], [-6.118, 3.619, 12.382], [3.009, 3.542, 12.379], [0.058, 3.485, 12.382], [3.358, 5.412, 14.377], [-4.688, 2.378, 14.381], [-1.748, 2.867, 14.37], [-1.392, 7.918, 14.443], [-3.09, 5.485, 14.444], [-0.112, 5.217, 14.45], [1.557, 2.667, 14.546], [-1.517, 2.009, 16.868], [-4.064, 2.944, 16.899], [2.552, 5.595, 16.898], [1.028, 1.158, 16.798], [0.016, 6.534, 16.801], [0.539, 3.829, 16.822], [5.095, 4.677, 16.793], [-1.99, 4.677, 16.778], [3.098, 2.91, 16.823], [-3.052, 1.746, 19.256], [-5.619, 2.64, 19.218], [1.017, 5.311, 19.229], [-0.494, 0.839, 19.2], [-1.538, 6.189, 19.17], [-1.015, 3.518, 19.196], [3.592, 4.412, 19.235], [-3.567, 4.418, 19.225], [1.548, 2.64, 19.196]]}, "structure_relaxed_in_r2scan": {"lattice_angstrom": [[6.152, 5.327, 0.0], [-7.689, 2.664, 0.0], [-3.872, -1.63, 36.825]], "species": ["Al", "Al", "Al", "Al", "Al", "Al", "Al", "Al", "Al", "Al", "Al", "Al", "Al", "Al", "Al", "Al", "Al", "Al", "Si", "Si", "Si", "Si", "Si", "Si", "C", "C", "C", "C", "C", "C", "C", "Si", "Si", "Si", "Si", "Si", "Si", "Si", "C", "C", "C", "C", "C", "C", "C", "Si", "Si", "Si", "Si", "Si", "Si", "Si", "C", "C", "C", "C", "C", "C", "C", "Si", "Si", "Si", "Si", "Si", "Si", "Si", "C", "C", "C", "C", "C", "C", "C", "Si", "Si", "Si", "Si", "Si", "Si", "Si", "C", "C", "C", "C", "C", "C", "C", "Si", "Si", "Si", "Si", "Si", "Si", "Si", "C", "C", "C", "C", "C", "C", "C", "Si", "Si", "Si", "Si", "Si", "Si", "Si", "C", "C", "C", "C", "C", "C", "C", "Si", "Si", "Si", "Si", "Si", "Si", "Si", "C", "C", "C", "C", "C", "C", "C", "Si", "Si", "Si", "Si", "Si", "Si", "Si", "C", "C", "C", "C", "C", "C", "C", "Al", "Al", "Al", "Al", "Al", "Al", "Al", "Al", "Al", "Al", "Al", "Al", "Al", "Al", "Al", "Al", "Al", "Al", "Al", "Al", "Al", "Al", "Al", "Al", "Al", "Al", "Al", "Al", "Al", "Al", "Al", "Al"], "cartesian_positions_angstrom": [[3.872, 3.951, -15.288], [-0.221, 0.395, -15.256], [-2.799, 1.309, -15.259], [-0.716, 3.076, -15.207], [-1.235, 5.721, -15.242], [-3.304, 3.947, -15.244], [1.83, 2.182, -15.222], [-5.35, 2.174, -15.237], [1.34, 4.865, -15.202], [4.251, 5.457, -12.99], [-2.836, 5.406, -12.892], [-0.163, 4.736, -12.895], [-2.157, 2.778, -12.85], [-4.799, 3.463, -12.844], [0.327, 1.912, -12.805], [-0.887, 7.308, -12.849], [2.317, 3.647, -12.866], [3.082, 5.323, -10.438], [-0.022, 5.34, -10.386], [-4.623, 2.699, -10.387], [-1.52, 7.986, -10.36], [-3.088, 5.303, -10.36], [1.504, 2.645, -10.349], [-1.531, 2.657, -10.351], [1.478, 6.263, -9.827], [-1.469, 0.913, -9.766], [3.06, 3.474, -9.775], [-0.008, 3.572, -9.752], [-1.56, 6.205, -9.748], [-6.156, 3.551, -9.732], [-3.068, 3.54, -9.739], [1.532, 6.224, -7.914], [-1.53, 0.888, -7.883], [3.069, 3.544, -7.884], [-1.542, 6.214, -7.857], [-0.003, 3.556, -7.854], [-3.077, 3.55, -7.853], [-6.153, 3.554, -7.846], [1.538, 4.449, -7.266], [-3.078, 1.769, -7.263], [4.607, 4.439, -7.256], [-0.0, 7.102, -7.248], [-0.001, 1.78, -7.236], [-1.54, 4.44, -7.238], [-4.614, 4.44, -7.235], [-0.002, 1.778, -5.345], [1.539, 4.444, -5.359], [-4.615, 4.441, -5.345], [4.611, 4.44, -5.355], [-3.078, 1.772, -5.359], [-1.538, 4.44, -5.344], [0.001, 7.102, -5.351], [-6.153, 3.551, -4.721], [3.074, 3.554, -4.724], [-3.076, 3.549, -4.724], [-1.54, 6.217, -4.724], [-1.54, 0.888, -4.725], [0.002, 3.554, -4.723], [1.538, 6.215, -4.725], [-6.152, 3.552, -2.832], [3.076, 3.552, -2.832], [-3.076, 3.552, -2.832], [-1.538, 6.215, -2.832], [-1.538, 0.888, -2.832], [0.0, 3.552, -2.832], [1.538, 6.215, -2.832], [-4.614, 2.664, -2.209], [-3.076, 5.327, -2.209], [-1.538, 2.664, -2.209], [0.0, 5.327, -2.209], [0.0, 0.0, -2.209], [1.538, 2.664, -2.209], [3.076, 5.327, -2.209], [-4.614, 2.664, -0.315], [-3.076, 5.327, -0.315], [-1.538, 2.664, -0.315], [0.0, 5.327, -0.315], [0.0, 0.0, -0.315], [1.538, 2.664, -0.315], [3.076, 5.327, -0.315], [-6.152, 3.552, 0.315], [3.076, 3.552, 0.315], [-3.076, 3.552, 0.315], [-1.538, 6.215, 0.315], [-1.538, 0.888, 0.315], [0.0, 3.552, 0.315], [1.538, 6.215, 0.315], [-6.152, 3.552, 2.203], [3.076, 3.552, 2.203], [-3.076, 3.552, 2.203], [-1.538, 6.215, 2.203], [-1.538, 0.888, 2.203], [0.0, 3.552, 2.203], [1.538, 6.215, 2.203], [0.0, 1.776, 2.826], [1.538, 4.44, 2.826], [-4.614, 4.44, 2.826], [4.614, 4.44, 2.826], [-3.076, 1.776, 2.826], [-1.538, 4.44, 2.826], [0.0, 7.103, 2.826], [0.002, 1.776, 4.723], [1.54, 4.439, 4.723], [-4.612, 4.439, 4.723], [4.615, 4.44, 4.723], [-3.074, 1.776, 4.723], [-1.536, 4.44, 4.723], [0.002, 7.103, 4.723], [-6.15, 3.551, 5.352], [3.078, 3.551, 5.352], [-3.074, 3.551, 5.353], [-1.536, 6.216, 5.352], [-1.536, 0.888, 5.353], [0.002, 3.551, 5.352], [1.541, 6.215, 5.353], [-1.534, 6.215, 7.243], [-1.534, 0.888, 7.244], [1.544, 6.214, 7.243], [0.003, 3.551, 7.242], [3.081, 3.552, 7.243], [-6.147, 3.549, 7.243], [-3.074, 3.551, 7.244], [1.543, 2.662, 7.86], [-3.071, 5.326, 7.866], [0.005, 5.328, 7.861], [0.004, 0.0, 7.865], [3.082, 5.327, 7.868], [-4.61, 2.66, 7.869], [-1.537, 2.664, 7.865], [1.545, 2.662, 9.758], [0.01, 5.325, 9.76], [-3.071, 5.327, 9.767], [0.007, 0.002, 9.766], [3.087, 5.324, 9.772], [-4.608, 2.659, 9.773], [-1.535, 2.665, 9.767], [-1.529, 6.216, 10.361], [-6.143, 3.55, 10.372], [0.007, 3.552, 10.358], [3.083, 3.548, 10.373], [1.548, 6.21, 10.377], [-3.073, 3.553, 10.376], [-1.53, 0.889, 10.377], [-1.461, 6.219, 12.327], [1.598, 6.024, 12.35], [-3.212, 3.604, 12.351], [-1.417, 1.034, 12.351], [-6.146, 3.579, 12.359], [3.008, 3.507, 12.358], [-0.003, 3.511, 12.34], [3.369, 5.353, 14.381], [-4.727, 2.357, 14.399], [-1.77, 2.881, 14.425], [-1.447, 7.962, 14.428], [-3.06, 5.462, 14.394], [-0.088, 5.199, 14.454], [1.445, 2.66, 14.508], [-1.52, 2.017, 16.918], [-4.053, 2.952, 16.912], [2.531, 5.607, 16.886], [1.041, 1.179, 16.795], [0.004, 6.542, 16.805], [0.526, 3.837, 16.856], [5.107, 4.699, 16.844], [-2.0, 4.696, 16.763], [3.088, 2.94, 16.796], [-3.08, 1.75, 19.277], [-5.646, 2.63, 19.231], [1.012, 5.301, 19.245], [-0.51, 0.827, 19.242], [-1.537, 6.19, 19.199], [-1.021, 3.521, 19.215], [3.588, 4.397, 19.202], [-3.586, 4.428, 19.22], [1.538, 2.632, 19.185]]}}, {"contact_face": "(311)", "contact_strains_percent": [-1.5, -5.7], "area_angstrom2": 49.2, "formula": "C54Al36Si52", "electron_barrier_eV": 2.25, "hole_barrier_eV": 0.89, "interface_energy_J_per_m2": 1.65, "rough_electron_barrier_at_the_opposite_face_eV": 1.97, "k_mesh": [4, 4, 1], "largest_force_eV_per_angstrom": 0.065, "relaxation_settled": true, "thickest_mixed_layer_angstrom": 0.0, "contact_atoms": 36, "contact_atoms_over_3.6_angstrom_from_the_semiconductors": 23, "structure_from_the_learned_potential": {"lattice_angstrom": [[-3.076, 5.327, 0.0], [-6.152, -5.327, 0.0], [2.311, 3.389, 34.619]], "species": ["Al", "Al", "Al", "Al", "Al", "Al", "Al", "Al", "Al", "Al", "Si", "Si", "Si", "Si", "C", "C", "C", "C", "C", "C", "Si", "Si", "Si", "Si", "Si", "Si", "C", "C", "C", "C", "C", "C", "Si", "Si", "Si", "Si", "Si", "Si", "C", "C", "C", "C", "C", "C", "Si", "Si", "Si", "Si", "Si", "Si", "C", "C", "C", "C", "C", "C", "Si", "Si", "Si", "Si", "Si", "Si", "C", "C", "C", "C", "C", "C", "Si", "Si", "Si", "Si", "Si", "Si", "C", "C", "C", "C", "C", "C", "Si", "Si", "Si", "Si", "Si", "Si", "C", "C", "C", "C", "C", "C", "Si", "Si", "Si", "Si", "Si", "Si", "C", "C", "C", "C", "C", "C", "Si", "Si", "Si", "Si", "Si", "Si", "C", "C", "C", "C", "C", "C", "Al", "Al", "Al", "Al", "Al", "Al", "Al", "Al", "Al", "Al", "Al", "Al", "Al", "Al", "Al", "Al", "Al", "Al", "Al", "Al", "Al", "Al", "Al", "Al", "Al", "Al"], "cartesian_positions_angstrom": [[-4.773, 0.432, -14.189], [-5.556, -2.381, -13.993], [-4.051, 3.142, -13.922], [-6.179, -5.033, -13.121], [-1.747, 2.371, -12.823], [-6.311, 2.268, -12.848], [-2.617, -0.31, -12.824], [-6.774, -0.431, -12.72], [-4.576, -2.658, -10.407], [-4.639, 2.673, -10.412], [-7.694, -2.646, -10.332], [-3.064, -0.006, -10.334], [-6.177, -0.032, -10.321], [-9.205, 0.022, -10.394], [-4.624, 0.83, -9.81], [-3.044, 3.592, -9.807], [-6.19, -1.785, -9.765], [-1.526, 0.903, -9.756], [-7.69, 0.844, -9.747], [-3.062, -1.701, -9.722], [-4.619, 0.886, -7.9], [-6.149, -1.779, -7.878], [-3.075, -1.766, -7.879], [-3.078, 3.565, -7.9], [-7.69, 0.886, -7.873], [-1.531, 0.89, -7.859], [-3.082, 1.783, -7.27], [-6.15, 1.779, -7.255], [-7.69, -0.892, -7.244], [-4.619, -0.883, -7.244], [-6.148, -3.55, -7.24], [-1.533, -0.883, -7.24], [-6.15, -3.549, -5.351], [-4.615, -0.884, -5.357], [-7.69, -0.889, -5.357], [-6.15, 1.777, -5.36], [-1.536, -0.886, -5.354], [-3.079, 1.78, -5.364], [-7.688, 0.888, -4.72], [-3.076, -1.774, -4.72], [-6.151, -1.774, -4.716], [-4.613, 0.89, -4.721], [-3.076, 3.552, -4.718], [-1.54, 0.891, -4.722], [-7.69, 0.888, -2.832], [-3.076, -1.776, -2.832], [-6.152, -1.776, -2.832], [-4.614, 0.888, -2.832], [-3.076, 3.552, -2.832], [-1.538, 0.888, -2.832], [-6.152, 0.0, -2.209], [-4.614, 2.664, -2.209], [-4.614, -2.664, -2.209], [-3.076, 0.0, -2.209], [-1.538, 2.664, -2.209], [0.0, 0.0, -2.209], [-6.152, 0.0, -0.315], [-4.614, 2.664, -0.315], [-4.614, -2.664, -0.315], [-3.076, 0.0, -0.315], [-1.538, 2.664, -0.315], [0.0, 0.0, -0.315], [-7.69, 0.888, 0.315], [-3.076, -1.776, 0.315], [-6.152, -1.776, 0.315], [-4.614, 0.888, 0.315], [-3.076, 3.552, 0.315], [-1.538, 0.888, 0.315], [-7.69, 0.888, 2.203], [-3.076, -1.776, 2.203], [-6.152, -1.776, 2.203], [-4.614, 0.888, 2.203], [-3.076, 3.552, 2.203], [-1.538, 0.888, 2.203], [-6.152, -3.552, 2.826], [-4.614, -0.888, 2.826], [-7.69, -0.888, 2.826], [-6.152, 1.776, 2.826], [-1.538, -0.888, 2.826], [-3.076, 1.776, 2.826], [-6.151, -3.552, 4.727], [-4.613, -0.889, 4.728], [-7.691, -0.89, 4.725], [-6.151, 1.776, 4.726], [-1.538, -0.889, 4.726], [-3.076, 1.774, 4.726], [-7.689, 0.885, 5.351], [-3.074, -1.777, 5.357], [-6.154, -1.776, 5.352], [-4.614, 0.888, 5.354], [-3.078, 3.548, 5.353], [-1.538, 0.886, 5.354], [-7.686, 0.881, 7.248], [-3.079, 3.545, 7.25], [-6.155, -1.775, 7.249], [-4.615, 0.888, 7.253], [-1.539, 0.885, 7.253], [-3.074, -1.779, 7.257], [-4.619, -2.668, 7.849], [-3.074, 5.319, 7.858], [-1.542, 2.663, 7.865], [-3.081, -0.0, 7.866], [-6.146, -0.002, 7.873], [-4.611, 2.658, 7.884], [-4.623, -2.67, 9.748], [-9.218, -0.012, 9.764], [-1.545, 2.666, 9.782], [-3.083, 0.004, 9.778], [-6.144, -0.001, 9.796], [-4.605, 2.657, 9.814], [-1.538, 0.882, 10.338], [-3.08, -1.78, 10.338], [-7.681, 0.886, 10.354], [-6.16, -1.78, 10.368], [-3.071, 3.55, 10.415], [-4.611, 0.887, 10.432], [-3.368, -1.73, 12.282], [-1.28, 0.786, 12.292], [-7.802, 1.025, 12.353], [-6.065, -1.948, 12.379], [-3.047, 3.706, 12.462], [-4.592, 0.728, 12.481], [-2.376, -0.498, 14.346], [-7.049, -0.525, 14.364], [-6.164, 2.075, 14.35], [-1.72, 2.21, 14.38], [-4.724, -1.305, 15.544], [-5.502, -3.928, 15.549], [-3.962, 1.337, 15.604], [-3.214, 4.051, 15.615], [-7.049, -2.022, 16.856], [-1.647, 0.643, 16.894], [-6.29, 0.631, 16.865], [-2.443, -2.03, 16.87], [-3.245, 2.563, 18.114], [-3.998, -0.082, 18.086], [-8.585, -0.093, 18.122], [-4.758, -2.752, 18.112], [-5.589, 1.863, 19.428], [-6.222, -0.833, 19.402], [-1.805, -0.886, 19.418], [-7.085, -3.52, 19.348]]}, "structure_relaxed_in_r2scan": {"lattice_angstrom": [[-3.076, 5.327, 0.0], [-6.152, -5.327, 0.0], [2.168, 3.26, 34.846]], "species": ["Al", "Al", "Al", "Al", "Al", "Al", "Al", "Al", "Al", "Al", "Si", "Si", "Si", "Si", "C", "C", "C", "C", "C", "C", "Si", "Si", "Si", "Si", "Si", "Si", "C", "C", "C", "C", "C", "C", "Si", "Si", "Si", "Si", "Si", "Si", "C", "C", "C", "C", "C", "C", "Si", "Si", "Si", "Si", "Si", "Si", "C", "C", "C", "C", "C", "C", "Si", "Si", "Si", "Si", "Si", "Si", "C", "C", "C", "C", "C", "C", "Si", "Si", "Si", "Si", "Si", "Si", "C", "C", "C", "C", "C", "C", "Si", "Si", "Si", "Si", "Si", "Si", "C", "C", "C", "C", "C", "C", "Si", "Si", "Si", "Si", "Si", "Si", "C", "C", "C", "C", "C", "C", "Si", "Si", "Si", "Si", "Si", "Si", "C", "C", "C", "C", "C", "C", "Al", "Al", "Al", "Al", "Al", "Al", "Al", "Al", "Al", "Al", "Al", "Al", "Al", "Al", "Al", "Al", "Al", "Al", "Al", "Al", "Al", "Al", "Al", "Al", "Al", "Al"], "cartesian_positions_angstrom": [[-4.686, 0.472, -14.276], [-5.455, -2.395, -13.989], [-3.977, 3.235, -13.961], [-6.094, -5.021, -13.042], [-1.666, 2.439, -12.837], [-6.217, 2.281, -12.84], [-2.579, -0.258, -12.815], [-6.65, -0.404, -12.74], [-4.599, -2.67, -10.36], [-4.648, 2.66, -10.368], [-7.707, -2.653, -10.323], [-3.078, -0.006, -10.326], [-6.185, -0.042, -10.317], [-9.217, 0.014, -10.369], [-4.637, 0.819, -9.798], [-3.056, 3.584, -9.799], [-6.206, -1.792, -9.758], [-1.54, 0.9, -9.758], [-7.697, 0.834, -9.743], [-3.079, -1.703, -9.733], [-4.629, 0.877, -7.895], [-6.162, -1.788, -7.875], [-3.086, -1.77, -7.883], [-3.086, 3.559, -7.893], [-7.699, 0.879, -7.871], [-1.542, 0.885, -7.858], [-3.091, 1.775, -7.269], [-6.16, 1.773, -7.259], [-7.7, -0.898, -7.242], [-4.629, -0.893, -7.245], [-6.159, -3.56, -7.24], [-1.545, -0.89, -7.244], [-6.156, -3.555, -5.349], [-4.621, -0.89, -5.355], [-7.695, -0.893, -5.352], [-6.156, 1.773, -5.36], [-1.542, -0.891, -5.352], [-3.084, 1.775, -5.361], [-7.692, 0.886, -4.721], [-3.08, -1.778, -4.724], [-6.156, -1.779, -4.719], [-4.618, 0.887, -4.724], [-3.08, 3.548, -4.721], [-1.544, 0.887, -4.723], [-7.69, 0.888, -2.832], [-3.076, -1.776, -2.832], [-6.152, -1.776, -2.832], [-4.614, 0.888, -2.832], [-3.076, 3.552, -2.832], [-1.538, 0.888, -2.832], [-6.152, 0.0, -2.209], [-4.614, 2.664, -2.209], [-4.614, -2.664, -2.209], [-3.076, 0.0, -2.209], [-1.538, 2.664, -2.209], [0.0, 0.0, -2.209], [-6.152, 0.0, -0.315], [-4.614, 2.664, -0.315], [-4.614, -2.664, -0.315], [-3.076, 0.0, -0.315], [-1.538, 2.664, -0.315], [0.0, 0.0, -0.315], [-7.69, 0.888, 0.315], [-3.076, -1.776, 0.315], [-6.152, -1.776, 0.315], [-4.614, 0.888, 0.315], [-3.076, 3.552, 0.315], [-1.538, 0.888, 0.315], [-7.69, 0.888, 2.203], [-3.076, -1.776, 2.203], [-6.152, -1.776, 2.203], [-4.614, 0.888, 2.203], [-3.076, 3.552, 2.203], [-1.538, 0.888, 2.203], [-6.152, -3.552, 2.826], [-4.614, -0.888, 2.826], [-7.69, -0.888, 2.826], [-6.152, 1.776, 2.826], [-1.538, -0.888, 2.826], [-3.076, 1.776, 2.826], [-6.148, -3.548, 4.723], [-4.609, -0.884, 4.724], [-7.687, -0.886, 4.72], [-6.147, 1.78, 4.722], [-1.534, -0.885, 4.722], [-3.072, 1.778, 4.721], [-7.682, 0.89, 5.349], [-3.068, -1.772, 5.354], [-6.148, -1.77, 5.35], [-4.609, 0.894, 5.352], [-3.072, 3.554, 5.349], [-1.533, 0.892, 5.351], [-7.677, 0.891, 7.239], [-3.07, 3.554, 7.239], [-6.147, -1.764, 7.24], [-4.606, 0.898, 7.244], [-1.532, 0.897, 7.244], [-3.064, -1.769, 7.248], [-4.609, -2.657, 7.841], [-3.064, 5.329, 7.85], [-1.532, 2.676, 7.862], [-3.072, 0.013, 7.861], [-6.135, 0.011, 7.871], [-4.599, 2.669, 7.882], [-4.612, -2.655, 9.727], [-9.208, 0.003, 9.743], [-1.535, 2.68, 9.767], [-3.074, 0.018, 9.762], [-6.132, 0.012, 9.786], [-4.596, 2.669, 9.804], [-1.529, 0.893, 10.32], [-3.072, -1.766, 10.321], [-7.672, 0.903, 10.34], [-6.15, -1.77, 10.36], [-3.062, 3.567, 10.413], [-4.601, 0.899, 10.444], [-3.342, -1.72, 12.233], [-1.29, 0.823, 12.244], [-7.806, 1.017, 12.308], [-6.067, -1.921, 12.345], [-3.016, 3.748, 12.43], [-4.573, 0.761, 12.485], [-2.388, -0.474, 14.268], [-7.037, -0.498, 14.335], [-6.218, 2.114, 14.311], [-1.726, 2.233, 14.305], [-4.77, -1.343, 15.609], [-5.548, -3.981, 15.633], [-4.016, 1.299, 15.577], [-3.258, 4.018, 15.622], [-7.076, -2.074, 16.923], [-1.686, 0.602, 16.993], [-6.305, 0.589, 16.913], [-2.478, -2.06, 16.92], [-3.283, 2.506, 18.184], [-4.039, -0.121, 18.2], [-8.611, -0.157, 18.219], [-4.776, -2.783, 18.207], [-5.61, 1.796, 19.529], [-6.243, -0.904, 19.576], [-1.849, -0.944, 19.536], [-7.133, -3.589, 19.482]]}}], "notes_on_the_results": {"notes": ["the search could add or remove atoms at the chemical potentials given, as if from a reservoir, and the interface energy includes what that gained; had the two crystals been their only source, with pure elements left over, the same cells would give 1.55 J/m², or less if those elements reacted in turn"]}, "run_times": ["structure search with the learned potential PET-MAD, 7 runs (70 to 195 atoms): 304 to 861 s each on 16 vCPUs (AMD EPYC, Intel Xeon).", "r²SCAN relaxation in our DFT code, 4 runs (142 to 195 atoms): 67 to 247 s each on 16 vCPUs (Intel Xeon).", "r²SCAN single point in our DFT code (195 atoms): 336 s on 16 vCPUs (AMD EPYC).", "r²SCAN single point in our DFT code, 3 runs (142 to 180 atoms): 96 to 303 s each on 16 vCPUs (Intel Xeon)."]}